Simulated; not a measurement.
{"formula": "Li2Mn3SnO8", "space_group": "Cmc2_1", "property": "relaxed structure and formation energy", "method": {"name": "r²SCAN+U (U = 1.7 eV on Mn)", "program": "dft", "known_error": "On oxides and halides with a U in our tests, it missed measured formation enthalpies by 0.03 eV per atom and volumes by 1% on average. Its competing phases and elements may have used any of our builds. Put on one zero, their energies agreed within 0.13 meV per atom in nine of ten, but about one magnetic run in fifty ended in another state."}, "notes": ["A learned potential took the relaxation's first steps, and DFT finished it. No distortion of lower symmetry was looked for, except any that an order of spins or orbitals brings, so the crystal may be unstable against one.", "The values with spin–orbit coupling rest on a further run, with no atom moved and the spins started along c. All the others leave it out.", "The hull is built from a list of measured and predicted phases of these elements, in the same method. Most of those were relaxed by a learned potential and then loosely by DFT, which in a few left the potential's cell as it was.", "The energies of the metals with a U, and of O₂, F₂ and Cl₂, each have a shift that is fitted to measured formation enthalpies.", "A label such as Li1 counts that element's sites, in the structure's order.", "The formation energy is relative to bcc Li, Mn's fitted energy, grey Sn and O₂'s fitted energy.", "The relaxed crystal is itself among the listed phases, one from the Materials Project.", "In our tests on oxides, the gap in r²SCAN with a U missed measured ones by 0.5 eV on average, and was about as often too wide as too narrow.", "r²SCAN+U can choose the wrong magnetic order, or give one to a crystal that really has none."], "caution": "Some of these results are doubtful; see the notes after them.", "structure": {"cell": {"a": 5.736, "b": 10.485, "c": 9.636}, "sites": [["Li", "4a", 0, 0.0118, 0], ["Li", "4a", 0, 0.3473, 0.0944], ["Mn", "4a", 0, 0.1718, 0.7771], ["Mn", "8b", 0.2469, 0.4179, 0.7766], ["Sn", "4a", 0, 0.3156, 0.5012], ["O", "4a", 0, 0.0072, 0.6875], ["O", "4a", 0, 0.1454, 0.3924], ["O", "4a", 0, 0.332, 0.8761], ["O", "4a", 0, 0.4718, 0.6501], ["O", "8b", 0.2222, 0.2403, 0.6529], ["O", "8b", 0.2361, 0.0993, 0.8958]], "relaxed_in": "r²SCAN+U (U = 1.7 eV on Mn)", "before_relaxation": {"source": "a calculated one from the Alexandria database", "space_group": "Cmc2_1", "cell": {"a": 5.846, "b": 10.661, "c": 9.771}, "sites": [["Li", "4a", 0, 0.0114, 0], ["Li", "4a", 0, 0.3464, 0.0946], ["Mn", "4a", 0, 0.1722, 0.7778], ["Mn", "8b", 0.2472, 0.4178, 0.7766], ["Sn", "4a", 0, 0.3163, 0.5013], ["O", "4a", 0, 0.0076, 0.688], ["O", "4a", 0, 0.1455, 0.3925], ["O", "4a", 0, 0.3318, 0.8767], ["O", "4a", 0, 0.4728, 0.6514], ["O", "8b", 0.2222, 0.2421, 0.6526], ["O", "8b", 0.2374, 0.098, 0.8959]]}}, "values": {"formation_energy_eV_per_atom": -2.074, "energy_above_hull_meV_per_atom": 11, "band_gap_eV": 1.28, "gap_is_direct": false, "least_direct_gap_eV": 1.33, "density_g_per_cm3": 4.88, "volume_Å3_per_atom": 10.35, "magnetic_order": "ferrimagnetic", "kind_of_order_is_decided_in_this_method": false, "net_moment_μB_per_formula_unit": 3.0, "formation_energy_with_spin_orbit_eV_per_atom": -2.072, "band_gap_with_spin_orbit_eV": 1.28, "dimensions_of_bonding": 3, "is_polar": true, "nearest_neighbours_Å": {"Li–O": 1.82, "Mn–O": 1.89, "Sn–O": 2.03}, "neighbours": {"Li1": "4 O (1 at 1.82, 2 at 1.92 and 1 at 1.95 Å) [LiO₄, with angles of 90, 97, 116 and 125°]", "Li2": "4 O (2 at 1.92, 1 at 1.97 and 1 at 2.11 Å) [LiO₄ tetrahedron, angles 105 to 112°]", "Mn1": "6 O (2 at 1.89 and 4 at 1.93 Å) [MnO₆ octahedron, angles 85 to 93°]", "Mn2": "6 O (4 at 1.93 to 1.95 and 2 at 2.21 to 2.22 Å) [MnO₆ octahedron, uneven bonds, angles 77 to 103°]", "Sn": "6 O at 2.03 to 2.18 Å [SnO₆ octahedron, angles 75 to 97°]", "O1": "1 Li at 1.82 Å and 3 Mn at 1.93 Å", "O2 and O4": "1 Li at 1.95 to 1.97 Å, 2 Mn at 1.95 Å and 1 Sn at 2.07 to 2.18 Å", "O3": "3 Mn at 1.93 Å and 1 Li at 2.11 Å", "O5 and O6": "2 Mn (1 at 1.89 to 1.93 and 1 at 2.21 to 2.22 Å), 1 Li at 1.92 Å and 1 Sn at 2.03 to 2.09 Å"}, "shortest_distances_of_other_pairs_Å": {"Li–Mn": 2.73, "Mn–Mn": 2.83, "Mn–Sn": 3.06, "Li–Sn": 3.39, "Li–Li": 3.47}, "lowest_mixture_of_other_formulas": [{"formula": "Li2MnO3", "space_group": "C2/m", "share_of_atoms": 0.286, "formation_energy_eV_per_atom": -2.198, "structure_is_from": "the Materials Project"}, {"formula": "Li5Mn7O16", "space_group": "Pnnm", "share_of_atoms": 0.267, "formation_energy_eV_per_atom": -2.078, "structure_is_from": "the Materials Project"}, {"formula": "Mn3O4", "space_group": "I4_1/amd", "share_of_atoms": 0.233, "formation_energy_eV_per_atom": -2.061}, {"formula": "SnO2", "space_group": "P4_2/mnm", "share_of_atoms": 0.214, "formation_energy_eV_per_atom": -1.968, "structure_is_from": "the Materials Project"}], "energy_above_that_mixture_meV_per_atom": 11}, "notes_on_the_results": {"notes": ["Through its 4 O, Li1 shares edges with 3 Mn, and corners with 3 Mn and 3 Sn. Through its 4 O, Li2 shares corners with 9 Mn and 3 Sn. Through its 6 O, each Mn shares edges with 1 Li, 4 Mn and 1 Sn, and corners with 4 Li and 2 Sn. Through its 6 O, Sn shares edges with 3 Mn, and corners with 6 Li and 6 Mn.", "Learned potentials relaxed some other structures of this formula and put them higher, and DFT didn't calculate them, so one may still be lower. The nearest are in space groups C2/m, C2/c and P-1, and are estimated to lie about 35, 35 and 35 meV per atom higher.", "The magnetic order is undecided, since the lowest states are too close to rank with confidence.", "Occupations of the d shells' natural orbitals, out of 1 for each spin, with U = 1.7 eV on Mn: Mn1, majority 0.99 × 3, 0.51, 0.48 and minority 0.33, 0.31, 0.12 × 2, 0.11; Mn2, majority 1.00 × 2, 0.99, 0.98, 0.46 and minority 0.25, 0.16, 0.09, 0.07, 0.05.", "The electrons with a U may settle in several states, and this is the lowest that a search found in this cell.", "The band gap is indirect, from a point near k = (0.35, 0, 0.32) to the zone-boundary point k = (0.5, 0.5, 0). Both edges of the gap belong to the majority spin. The least direct gap within one spin lies at the zone-boundary point k = (0.5, 0.5, 0). Here k is in the reciprocal axes of the conventional cell."]}, "run_times": {"relaxation_and_ground_state": ["The learned potential PET-OMat, first guess at the structure, which DFT may not use (28 atoms): 9 s on 4 vCPUs (AMD EPYC).", "r²SCAN+U single point, 6 runs (28 atoms, spin-polarised): from 21 s (16 k-points, light settings) to 37 s (32 k-points) on 4 vCPUs (Intel Xeon), summing to 2.9 min.", "r²SCAN+U single point, 25 runs (spin-polarised): from 8 s (28 atoms, 32 k-points, light settings) to 74 s (28 atoms, 144 k-points) on 16 vCPUs, summing to 7.9 min.", "r²SCAN+U search for the lowest filling of the orbitals, 2 runs (28 atoms, 12 k-points, spin-polarised, light settings): 16 s to 1.7 min each on 4 vCPUs.", "r²SCAN+U relaxation, 4 runs (spin-polarised): from 14 s (28 atoms, 32 k-points, 6 steps) to 54 s (56 atoms, 16 k-points, 6 steps) on 16 vCPUs, summing to 2.2 min.", "r²SCAN+U single point with band energies, 4 runs (28 atoms, spin-polarised): from 20 s (24 k-points, bands at 19 k-points) to 59 s (128 k-points, bands at 33 k-points) on 16 vCPUs, summing to 2.8 min.", "r²SCAN+U+SOC single point with band energies (28 atoms, 24 k-points, bands at 19 k-points): 39 s on 16 vCPUs (Intel Xeon).", "Together these used 4.0 vCPU-hours."]}}